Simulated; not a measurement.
{"formula": "Ta4C2SbP", "space_group": "P-6m2", "property": "Bader charges", "method": {"name": "r²SCAN, with Bader's analysis of the density", "program": "our DFT code", "known_error": "In our tests on over 100 crystals, our DFT code's and VASP's mean charges of an element differed by 0.01 e in the median, and by about 0.3 e at most, in perchlorates, where our DFT code's match a calculation with all the electrons."}, "notes": ["Sites are numbered by element in the order of the structure's list, and are given only where an element's atoms differ by 0.05 e or more.", "A Bader charge is not an oxidation state: in a salt it's usually smaller, and in an alloy it also counts how the atoms share the space.", "Our own script averages the atoms' charges, and gives any maximum of the density on a bond between two like atoms of a non-metal or metalloid to those atoms.", "Electrons between the atoms, as in an electride, count as an atom's unless the density has a maximum there.", "The values leave out spin–orbit coupling."], "structure": {"cell": {"a": 3.32, "c": 12.224}, "sites": [["Ta", "2g", 0, 0, 0.3603], ["Ta", "2h", "1/3", "2/3", 0.1776], ["C", "2i", "2/3", "1/3", 0.2645], ["Sb", "1a", 0, 0, 0], ["P", "1d", "1/3", "2/3", 0.5]], "relaxed_in": "r²SCAN", "starting_structure": "a calculated one from the Open Quantum Materials Database"}, "values": {"mean_charges_e": {"Ta": 1.56, "C": -2.01, "Sb": -0.84, "P": -1.39}, "charges_of_unlike_sites_e": {"Ta1": 1.67, "Ta2": 1.45}, "mean_basin_volumes_Å3": {"Ta": 12.7, "C": 11.8, "Sb": 24.0, "P": 18.4}}, "ground_state": {"method": "r²SCAN", "program": "our DFT code", "energy_above_hull_meV_per_atom": 105, "magnetic_order": "none"}, "run_times": {"this_property": ["Our DFT code, r²SCAN single point with Bader charges (8 atoms, 900 k-points): 32 s on 4 vCPUs (AMD EPYC)."]}}